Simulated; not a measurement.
{"series": "A free film of polar orthorhombic (Pca2₁) Hf0.5Zr0.5O2 with (101) faces, 8 layers of cations thick, at its crystal's own lattice, with n × (HCl taken up) on each face of the cell", "what_changes": "the number n", "about": "These values are gathered from the members' own records, and the series may have further members that aren't given here. A pair of members is compared in the methods that have both. The methods disagree on it if two put it in opposite orders, each by more than any stated margin, and it's otherwise too close to tell if one is within that margin. Signs are counted likewise. A percentage is null where the mean size is within the margin. Agreement between methods doesn't show that they're right.", "quantities": [{"quantity": "the film's energy over the compound's usual crystal, against free HCl at 0 K, in meV per cation", "methods_and_checks": ["Single points, in VASP unless another code is named, on r²SCAN+rVV10 structures that the learned potential PET-MAD searched, at 0 K with static nuclei. One-shot HSE06 is HSE06's energy and levels on r²SCAN+rVV10's orbitals, without self-consistency. It hasn't been checked against measurements. A search with twice the effort, from another seed, found a lower form, by over 0.02 J/m², in 3 of 34 films with an ending or moved ions that keep their phase. The largest gain was 0.09 J/m², or 8% of their mean surface energy. The records give the forms so found, but a film with no such start may have missed as much."], "members": [{"member": "n = 1", "note": "A film that we count as having left this phase is 0.13 J/m² lower in r²SCAN+rVV10. Its faces have over 11 μC/cm² of uncancelled charge. Any faces with which it leaves its phase are passed over, so its faces needn't be those that it has at other thicknesses. The bare film that its change counts from is only metastable, 0.21 J/m² over one that has left the phase, in r²SCAN+rVV10.", "r²SCAN+rVV10": 317.7, "r²SCAN": 278.5, "PBEsol": 265.0, "LDA": 283.1, "one-shot HSE06": 256.8}, {"member": "n = 3", "note": "A film that we count as having left this phase is 0.17 J/m² lower in r²SCAN+rVV10. Its faces have over 11 μC/cm² of uncancelled charge. Any faces with which it leaves its phase are passed over, so its faces needn't be those that it has at other thicknesses. It lies on another cut of the crystal than the one that breaks the fewest bonds, on which it ended higher or left its phase. Its cut leaves part of a rumpled layer on each face, so each of its layers here joins parts of two. Like films may lie on either cut, and a difference between them can be mainly due to that. The bare film that its change counts from lies on another cut of the crystal, so that change includes rearranging the film from one cut to the other. The bare film that its change counts from is only metastable, 0.21 J/m² over one that has left the phase, in r²SCAN+rVV10.", "r²SCAN+rVV10": 3.7, "r²SCAN": 15.9, "PBEsol": 11.4, "LDA": -64.8, "one-shot HSE06": 41.6}], "agreement": {"margin": 3.0, "all methods": {"on_each_member's_sign": {"agree": 1, "disagree": 1}, "on_each_pair's_order": {"agree": 1, "disagree": 0}}, "r²SCAN against r²SCAN+rVV10": {"on_each_member's_sign": {"agree": 2, "disagree": 0}, "on_each_pair's_order": {"agree": 1, "disagree": 0}, "mean_difference": -13.5, "mean_absolute_difference_as_percent_of_the_mean_size": 16.0, "mean_absolute_difference_in_changes_between_members_as_percent_of_their_mean_size": 16.4}, "PBEsol against r²SCAN+rVV10": {"on_each_member's_sign": {"agree": 2, "disagree": 0}, "on_each_pair's_order": {"agree": 1, "disagree": 0}, "mean_difference": -22.5, "mean_absolute_difference_as_percent_of_the_mean_size": 18.8, "mean_absolute_difference_in_changes_between_members_as_percent_of_their_mean_size": 19.2}, "LDA against r²SCAN+rVV10": {"on_each_member's_sign": {"agree": 1, "disagree": 1}, "on_each_pair's_order": {"agree": 1, "disagree": 0}, "mean_difference": -51.5, "mean_absolute_difference_as_percent_of_the_mean_size": 32.1, "mean_absolute_difference_in_changes_between_members_as_percent_of_their_mean_size": 10.8}, "one-shot HSE06 against r²SCAN+rVV10": {"on_each_member's_sign": {"agree": 2, "disagree": 0}, "on_each_pair's_order": {"agree": 1, "disagree": 0}, "mean_difference": -11.5, "mean_absolute_difference_as_percent_of_the_mean_size": 30.7, "mean_absolute_difference_in_changes_between_members_as_percent_of_their_mean_size": 31.5}}}, {"quantity": "the film's gap, in eV", "methods_and_checks": ["Single points, in VASP unless another code is named, on r²SCAN+rVV10 structures that the learned potential PET-MAD searched, at 0 K with static nuclei. One-shot HSE06 is HSE06's energy and levels on r²SCAN+rVV10's orbitals, without self-consistency. The crystals' ionisation energies in HSE06, one-shot or self-consistent, against 9 from photoemission on oxides and GaN: 7% off on average (our mark is 10%), and 3 are too large in size; the changes between them are 71% off (mark 50%), and 24 of 27 go the right way. This missed our marks. A search with twice the effort, from another seed, found a lower form, by over 0.02 J/m², in 3 of 34 films with an ending or moved ions that keep their phase. The largest gain was 0.09 J/m², or 8% of their mean surface energy. The records give the forms so found, but a film with no such start may have missed as much. With hydrogen on the faces, the levels depend on which of several nearly tied arrangements is lowest. In 33 of our first 94 watered films with several forms, those within 0.1 eV of each other differed by over 0.5 eV in the vacuum's step, and by up to 1.9 eV, or 30% of an ionisation energy. One-shot gaps are wider than self-consistent ones by 10% in TiO2, 32% in CeO2, and within 5% of them in our other compounds that had both."], "members": [{"member": "n = 1", "note": "A film that we count as having left this phase is 0.13 J/m² lower in r²SCAN+rVV10. Its faces have over 11 μC/cm² of uncancelled charge. Any faces with which it leaves its phase are passed over, so its faces needn't be those that it has at other thicknesses. The bare film that its change counts from is only metastable, 0.21 J/m² over one that has left the phase, in r²SCAN+rVV10.", "r²SCAN+rVV10": 3.24, "one-shot HSE06": 4.47}, {"member": "n = 3", "note": "A film that we count as having left this phase is 0.17 J/m² lower in r²SCAN+rVV10. Its faces have over 11 μC/cm² of uncancelled charge. Any faces with which it leaves its phase are passed over, so its faces needn't be those that it has at other thicknesses. It lies on another cut of the crystal than the one that breaks the fewest bonds, on which it ended higher or left its phase. Its cut leaves part of a rumpled layer on each face, so each of its layers here joins parts of two. Like films may lie on either cut, and a difference between them can be mainly due to that. The bare film that its change counts from lies on another cut of the crystal, so that change includes rearranging the film from one cut to the other. The bare film that its change counts from is only metastable, 0.21 J/m² over one that has left the phase, in r²SCAN+rVV10.", "r²SCAN+rVV10": 2.89, "one-shot HSE06": 4.03}], "agreement": {"margin": 0.05, "one-shot HSE06 against r²SCAN+rVV10": {"on_each_member's_sign": {"agree": 2, "disagree": 0}, "on_each_pair's_order": {"agree": 1, "disagree": 0}, "mean_difference": 1.18, "mean_absolute_difference_as_percent_of_the_mean_size": 38.7, "mean_absolute_difference_in_changes_between_members_as_percent_of_their_mean_size": 25.7}}}, {"quantity": "the energy of the change from the bare film, against free HCl at 0 K, in eV for each (HCl taken up)", "methods_and_checks": ["Single points, in VASP unless another code is named, on r²SCAN+rVV10 structures that the learned potential PET-MAD searched, at 0 K with static nuclei. One-shot HSE06 is HSE06's energy and levels on r²SCAN+rVV10's orbitals, without self-consistency. It hasn't been checked against measurements. A search with twice the effort, from another seed, found a lower form, by over 0.02 J/m², in 3 of 34 films with an ending or moved ions that keep their phase. The largest gain was 0.09 J/m², or 8% of their mean surface energy. The records give the forms so found, but a film with no such start may have missed as much."], "members": [{"member": "n = 1", "note": "A film that we count as having left this phase is 0.13 J/m² lower in r²SCAN+rVV10. Its faces have over 11 μC/cm² of uncancelled charge. Any faces with which it leaves its phase are passed over, so its faces needn't be those that it has at other thicknesses. The bare film that its change counts from is only metastable, 0.21 J/m² over one that has left the phase, in r²SCAN+rVV10.", "r²SCAN+rVV10": -2.837, "r²SCAN": -2.69, "PBEsol": -2.53, "LDA": -2.804, "one-shot HSE06": -2.616}, {"member": "n = 3", "note": "A film that we count as having left this phase is 0.17 J/m² lower in r²SCAN+rVV10. Its faces have over 11 μC/cm² of uncancelled charge. Any faces with which it leaves its phase are passed over, so its faces needn't be those that it has at other thicknesses. It lies on another cut of the crystal than the one that breaks the fewest bonds, on which it ended higher or left its phase. Its cut leaves part of a rumpled layer on each face, so each of its layers here joins parts of two. Like films may lie on either cut, and a difference between them can be mainly due to that. The bare film that its change counts from lies on another cut of the crystal, so that change includes rearranging the film from one cut to the other. The bare film that its change counts from is only metastable, 0.21 J/m² over one that has left the phase, in r²SCAN+rVV10.", "r²SCAN+rVV10": -1.783, "r²SCAN": -1.597, "PBEsol": -1.519, "LDA": -1.862, "one-shot HSE06": -1.446}], "agreement": {"margin": 0.03, "all methods": {"on_each_member's_sign": {"agree": 2, "disagree": 0}, "on_each_pair's_order": {"agree": 1, "disagree": 0}}, "r²SCAN against r²SCAN+rVV10": {"on_each_member's_sign": {"agree": 2, "disagree": 0}, "on_each_pair's_order": {"agree": 1, "disagree": 0}, "mean_difference": 0.167, "mean_absolute_difference_as_percent_of_the_mean_size": 7.2, "mean_absolute_difference_in_changes_between_members_as_percent_of_their_mean_size": 3.7}, "PBEsol against r²SCAN+rVV10": {"on_each_member's_sign": {"agree": 2, "disagree": 0}, "on_each_pair's_order": {"agree": 1, "disagree": 0}, "mean_difference": 0.286, "mean_absolute_difference_as_percent_of_the_mean_size": 12.4, "mean_absolute_difference_in_changes_between_members_as_percent_of_their_mean_size": 4.1}, "LDA against r²SCAN+rVV10": {"on_each_member's_sign": {"agree": 2, "disagree": 0}, "on_each_pair's_order": {"agree": 1, "disagree": 0}, "mean_difference": -0.023, "mean_absolute_difference_as_percent_of_the_mean_size": 2.4, "mean_absolute_difference_in_changes_between_members_as_percent_of_their_mean_size": 10.6}, "one-shot HSE06 against r²SCAN+rVV10": {"on_each_member's_sign": {"agree": 2, "disagree": 0}, "on_each_pair's_order": {"agree": 1, "disagree": 0}, "mean_difference": 0.279, "mean_absolute_difference_as_percent_of_the_mean_size": 12.1, "mean_absolute_difference_in_changes_between_members_as_percent_of_their_mean_size": 11.0}}}, {"quantity": "the vacuum's level beside the polarisation's negative face, over that beside its positive one, in eV", "methods_and_checks": ["Single points, in VASP unless another code is named, on r²SCAN+rVV10 structures that the learned potential PET-MAD searched, at 0 K with static nuclei. One-shot HSE06 is HSE06's energy and levels on r²SCAN+rVV10's orbitals, without self-consistency. It hasn't been checked against measurements. A search with twice the effort, from another seed, found a lower form, by over 0.02 J/m², in 3 of 34 films with an ending or moved ions that keep their phase. The largest gain was 0.09 J/m², or 8% of their mean surface energy. The records give the forms so found, but a film with no such start may have missed as much. With hydrogen on the faces, the levels depend on which of several nearly tied arrangements is lowest. In 33 of our first 94 watered films with several forms, those within 0.1 eV of each other differed by over 0.5 eV in the vacuum's step, and by up to 1.9 eV, or 30% of an ionisation energy."], "members": [{"member": "n = 1", "note": "A film that we count as having left this phase is 0.13 J/m² lower in r²SCAN+rVV10. Its faces have over 11 μC/cm² of uncancelled charge. Any faces with which it leaves its phase are passed over, so its faces needn't be those that it has at other thicknesses. The bare film that its change counts from is only metastable, 0.21 J/m² over one that has left the phase, in r²SCAN+rVV10.", "r²SCAN+rVV10": 1.93, "r²SCAN": 1.94, "PBEsol": 1.75, "LDA": 1.74}, {"member": "n = 3", "note": "A film that we count as having left this phase is 0.17 J/m² lower in r²SCAN+rVV10. Its faces have over 11 μC/cm² of uncancelled charge. Any faces with which it leaves its phase are passed over, so its faces needn't be those that it has at other thicknesses. It lies on another cut of the crystal than the one that breaks the fewest bonds, on which it ended higher or left its phase. Its cut leaves part of a rumpled layer on each face, so each of its layers here joins parts of two. Like films may lie on either cut, and a difference between them can be mainly due to that. The bare film that its change counts from lies on another cut of the crystal, so that change includes rearranging the film from one cut to the other. The bare film that its change counts from is only metastable, 0.21 J/m² over one that has left the phase, in r²SCAN+rVV10.", "r²SCAN+rVV10": 1.46, "r²SCAN": 1.47, "PBEsol": 1.32, "LDA": 1.31}], "agreement": {"margin": 0.05, "all methods": {"on_each_member's_sign": {"agree": 2, "disagree": 0}, "on_each_pair's_order": {"agree": 1, "disagree": 0}}, "r²SCAN against r²SCAN+rVV10": {"on_each_member's_sign": {"agree": 2, "disagree": 0}, "on_each_pair's_order": {"agree": 1, "disagree": 0}, "mean_difference": 0.01, "mean_absolute_difference_as_percent_of_the_mean_size": 0.6, "mean_absolute_difference_in_changes_between_members_as_percent_of_their_mean_size": 0.0}, "PBEsol against r²SCAN+rVV10": {"on_each_member's_sign": {"agree": 2, "disagree": 0}, "on_each_pair's_order": {"agree": 1, "disagree": 0}, "mean_difference": -0.16, "mean_absolute_difference_as_percent_of_the_mean_size": 9.4, "mean_absolute_difference_in_changes_between_members_as_percent_of_their_mean_size": 8.5}, "LDA against r²SCAN+rVV10": {"on_each_member's_sign": {"agree": 2, "disagree": 0}, "on_each_pair's_order": {"agree": 1, "disagree": 0}, "mean_difference": -0.17, "mean_absolute_difference_as_percent_of_the_mean_size": 10.0, "mean_absolute_difference_in_changes_between_members_as_percent_of_their_mean_size": 8.5}}}, {"quantity": "the polar shift in the film's middle, as a percentage of the crystal's", "methods_and_checks": ["Single points, in VASP unless another code is named, on r²SCAN+rVV10 structures that the learned potential PET-MAD searched, at 0 K with static nuclei. One-shot HSE06 is HSE06's energy and levels on r²SCAN+rVV10's orbitals, without self-consistency. It hasn't been checked against measurements. A search with twice the effort, from another seed, found a lower form, by over 0.02 J/m², in 3 of 34 films with an ending or moved ions that keep their phase. The largest gain was 0.09 J/m², or 8% of their mean surface energy. The records give the forms so found, but a film with no such start may have missed as much. With hydrogen on the faces, the levels depend on which of several nearly tied arrangements is lowest. In 33 of our first 94 watered films with several forms, those within 0.1 eV of each other differed by over 0.5 eV in the vacuum's step, and by up to 1.9 eV, or 30% of an ionisation energy."], "members": [{"member": "n = 1", "note": "A film that we count as having left this phase is 0.13 J/m² lower in r²SCAN+rVV10. Its faces have over 11 μC/cm² of uncancelled charge. Any faces with which it leaves its phase are passed over, so its faces needn't be those that it has at other thicknesses. The bare film that its change counts from is only metastable, 0.21 J/m² over one that has left the phase, in r²SCAN+rVV10.", "r²SCAN+rVV10": 51.0}, {"member": "n = 3", "note": "A film that we count as having left this phase is 0.17 J/m² lower in r²SCAN+rVV10. Its faces have over 11 μC/cm² of uncancelled charge. Any faces with which it leaves its phase are passed over, so its faces needn't be those that it has at other thicknesses. It lies on another cut of the crystal than the one that breaks the fewest bonds, on which it ended higher or left its phase. Its cut leaves part of a rumpled layer on each face, so each of its layers here joins parts of two. Like films may lie on either cut, and a difference between them can be mainly due to that. The bare film that its change counts from lies on another cut of the crystal, so that change includes rearranging the film from one cut to the other. The bare film that its change counts from is only metastable, 0.21 J/m² over one that has left the phase, in r²SCAN+rVV10.", "r²SCAN+rVV10": 53.0}]}]}